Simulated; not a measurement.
{"formula": "TlInS2", "space_group": "R-3m", "property": "lattice thermal conductivity", "of": {"temperature_K": 600}, "method": {"name": "the phonons' Boltzmann equation with three-phonon, four-phonon and isotope scattering, and wave-like tunnelling between branches, on forces from r²SCAN", "program": "The DFT code, phono3py 4.13 and FourPhonon 1.3, with our own scripts for the force constants", "known_error": "In our tests near 300 K, some in PBEsol, crystals that were too anharmonic for this method or had imaginary modes came out at 0.3 to 4 times the measured value."}, "notes": ["Wavevectors q are in the reciprocal axes of the conventional cell.", "The vibrations are calculated without spin–orbit coupling, which can shift them with such heavy atoms.", "The remaining notes are on the crystal's structure and ground state.", "The measured crystal that matches it was made under high pressure, and may be only metastable at normal pressure."], "caution": "Some of these results are doubtful; see the notes after them.", "values": {"conductivity_W_per_m_K": null}, "structure": {"cell": {"a": 3.871, "c": 22.428}, "sites": [["Tl", "3a", 0, 0, 0], ["In", "3b", 0, 0, 0.5], ["S", "6c", 0, 0, 0.2307]], "relaxed_in": "r²SCAN", "starting_structure": "a measured one from the Crystallography Open Database"}, "ground_state": {"method": "r²SCAN", "program": "dft", "energy_above_hull_meV_per_atom": 0, "magnetic_order": "none"}, "notes_on_the_results": {"notes": ["The conductivity isn't settled, since in displacements as large as thermal motion's at 600 K the cubic forces are 31.8% of the harmonic ones, and we trust force constants of the lattice at rest only up to 30%. The fitted force constants give no imaginary phonon.", "Its phonons' widths are on average 20.1% of their frequencies, counting none as over 100%, where we trust this perturbation theory only up to 8%. Without four-phonon scattering, whose calculated rates are unsure once they are so high, the mean width would be 9.7%. The solution itself came to 0.59 W/(m K), as a mean over directions. That and the figures below may be far off, and count as no values. In our tests, crystals that were too anharmonic mostly came out at 0.4 to 0.9 times their measured conductivities, but CuI at 4 times. The force constants were fitted to the forces in 108 randomly displaced supercells, with Born charges found by perturbation theory with r²SCAN.", "By direction, the solution came to 0.65 W/(m K) in the plane of a and b, and 0.49 along c.", "The heat capacity is 1.69 MJ/(m³ K). In displacements as large as classical thermal motion's, the cubic forces are 32% of the harmonic ones. The strongest bonds set that figure, which says little of a loosely held atom. Over all the modes, most of which carry little heat, the phonons' widths are on average 20.1% of their frequencies, and would be 9.7% without four-phonon scattering. Four-phonon collisions make 30% of the scattering of those that carry the heat.", "Half of the heat is carried by phonons below 94 cm⁻¹, and nine tenths below 206, in a spectrum that reaches 284. Half is carried by free paths of over 0.94 nm, in modes that hold 8.9% of the heat capacity. Half is carried by phonons that are faster than 1.9 km/s, and half by those that live longer than 0.55 ps. These medians follow whichever modes still carry the heat, so more scattering can raise them.", "By frequency, in steps of 25 cm⁻¹ from zero, the shares of the heat are 20, 10, 6, 17, 11, 5, 10, 8, 7 and 3%, with 2% above 250. By branch, counted from the lowest at each wavevector, the first 6 carry 7, 10, 14, 3, 14 and 22%, and the other 6 together 30%.", "These are the 8 modes with the largest shares of the heat on this mesh of 3,969 wavevectors, each with its number of equivalent wavevectors, its frequency, speed and lifetime, and their joint share: branch 3 at q = (1/21, 0, 0), ×6, 17 cm⁻¹, 3.4 km/s, 9.3 ps, 3.0%; branch 2 at q = (1/21, 0, 0), ×6, 9 cm⁻¹, 1.9 km/s, 24 ps, 2.5%; branch 3 at q = (0, 0, 1/3), ×2, 18 cm⁻¹, 3.6 km/s, 15 ps, 2.1%; branch 1 at q = (0, 1/21, 1/3), ×6, 13 cm⁻¹, 1.8 km/s, 16 ps, 1.5%; branch 2 at q = (1/21, 0, 1/3), ×6, 13 cm⁻¹, 1.8 km/s, 14 ps, 1.3%; branch 3 at q = (0, 1/21, 1/3), ×6, 23 cm⁻¹, 3.1 km/s, 3.2 ps, 0.8%; branch 1 at q = (1/21, 0, 0), ×6, 9 cm⁻¹, 1.8 km/s, 7.7 ps, 0.7%; branch 1 at q = (1/21, 1/21, 1/3), ×12, 17 cm⁻¹, 1.6 km/s, 5.9 ps, 0.7%. The modes nearest Γ also stand for the longer waves that the mesh misses, so their shares, and those of the lowest frequencies, depend on the mesh. The four-phonon rates are sampled at random, so the lifetime and share of a mode that is scattered mostly that way can be far off.", "It would be 42% higher without four-phonon scattering, the same with one isotope of each element, and 1% higher by relaxation times. Tunnelling between modes gives 36% of it, or 0.21 W/(m K), which is left out of the shares of the heat above. Our own correction for the longest sound waves, which phono3py's mesh samples poorly, gives 4% of the conductivity. In grains of 100 nm, whose walls scatter every phonon, it is 0.58 W/(m K), or 98% as much. That includes 0.21 W/(m K) of tunnelling, which was calculated again with the walls' scattering added to the modes' widths. Of the heat in those grains, tunnelling aside, half is carried below 96 cm⁻¹ and nine tenths below 208, and the lowest three branches carry 27%. With tunnelling, the conductivity within such a grain is 0.63 W/(m K) along a, 0.63 along b and 0.46 along c. Tunnelling isn't calculated again for the mean values without four-phonon scattering and with one isotope of each element, but is held at 0.21 W/(m K).", "By the fitted force constants, the lowest optical mode at Γ is 43 cm⁻¹, moving the atoms mostly perpendicular to c, with 47% of its kinetic energy on Tl, 37% on In and 17% on S; and the lowest mode of the waves that double the cell, at q = (0, 1/2, 1), is 25 cm⁻¹, moving the atoms mostly along c, with 99% of its kinetic energy on Tl. Under 40 cm⁻¹ the fit can be off by tens of cm⁻¹, and can hide a weak instability. A mode can be low because its atoms are heavy, so these shares needn't show which atom is held most loosely.", "At 600 K its phonons are strongly damped. Heat then also shifts their frequencies, which is left out, and can change the value by a third or more.", "A separate calculation of its harmonic spectrum, by frozen waves, found no imaginary mode at its own wavevectors.", "The remaining notes are on the crystal's structure and ground state.", "Without spin–orbit coupling, a narrow gap in r²SCAN of a compound of Sb, Te, Hg or Tl can be too wide as well as too narrow."]}, "run_times": {"this_property": ["Drawing of randomly displaced supercells: 1 s on 4 vCPUs (AMD EPYC).", "r²SCAN single point, 28 runs: from 6 s (32 atoms, 12 k-points) to 15 s (32 atoms, 24 k-points) on 16 vCPUs (AMD EPYC), summing to 4.2 min.", "r²SCAN single point, 84 runs: from 9 s (16 atoms, 18 k-points) to 22 s (24 atoms, 20 k-points) on 4 vCPUs (AMD EPYC), summing to 21 min.", "r²SCAN DFPT permittivity and Born charges with their ground state (4 atoms, 196 k-points, 784-point k-mesh for the density and further k-points of its own for the field's response): 41 s on 4 vCPUs (AMD EPYC).", "phono3py and FourPhonon, phonon Boltzmann transport with three-phonon scattering and randomly sampled four-phonon processes, after a fit of force constants to given forces (4 atoms, 3,969 three-phonon q-points): 4.6 min on 16 vCPUs (AMD EPYC).", "Together these used 3.8 vCPU-hours."]}}